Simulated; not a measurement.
{"fragment": "WHCp2", "formula": "WC10H11", "abbreviations": {"Cp": "cyclopentadienyl, C5H5"}, "face": "W(110)", "about": "Part of a network of reactions for the thermal atomic layer deposition of W on itself. The slab was cut from the crystal at rev-vdW-DF2's lattice (a = 3.172 Å), and is 6.7 Å thick, with its lowest 50% of atoms held. In rev-vdW-DF2's tests of this slab with Cl, CO and an adatom, a finer k-mesh than the energies' moved an energy of adsorption by up to 0.04 eV (2.1%), a wider cell (where the site was the same) by 0.010 eV (0.5%), and more held layers by 0.02 eV (0.8%), where the percentages are of those energies' mean size.", "method": "Plane-wave PAW DFT. rev-vdW-DF2 made the structures and vibrations, from starts that learned potentials proposed, and r²SCAN+rVV10, optB88-vdW and RPBE are single points on those structures. optB88-vdW is close kin to rev-vdW-DF2, so their agreement shows little, and RPBE has no dispersion, so it binds large fragments too weakly. A star marks what is adsorbed. Each fragment is alone in its cell on a clean face, where a film that grows is crowded and rough. Energies are electronic, with no zero-point energy unless they say so. The slab is W100, with its lowest 50 atoms held, in a cell of 1.78 nm² by 25 Å, with a dipole correction. Its k-mesh is 2×2 shifted for structures and 3×3 shifted for energies, which are extrapolated from a Gaussian smearing of 0.2 eV. Each energy had a search for lower electronic states. rev-vdW-DF2's also tested for a magnet, and the other methods have spin only where it found one. Free molecules and solids were relaxed in rev-vdW-DF2 too, in cells and meshes of their own, and each method has one cutoff for them and the slab. Atoms count as bonded within 1.22 times the sum of their covalent radii plus 0.1 Å, and hollows of different stacking aren't told apart. Wavenumbers are with the slab held still, so by the reduced mass the stretch of a bond to one of its atoms is too low, by up to about half where that atom is much the lighter.", "search": "The learned potential PET-MAD relaxed 112 starts, which were made by docking it at random sites. It then tried 96 changes to the lowest. Another learned potential relaxed 144 more starts. DFT relaxed 4 of the proposed structures.", "known_errors": ["Against 9 binding energies of H, O and small molecules on Ru, Rh and Ir, derived from measurements, the mean absolute error was 0.33 eV (29% of the mean size) in rev-vdW-DF2, 0.49 (43%) in r²SCAN+rVV10, 0.33 (29%) in optB88-vdW and 0.29 (25%) in RPBE. In rev-vdW-DF2, all of them were too strong. RPBE's error is mostly that of NH₃ and two alkanes, which it binds too weakly or not at all. In rev-vdW-DF2, 7 differences between them of over 0.2 eV (0.61 on average) were 25% off, and 100% had the right sign. So rev-vdW-DF2 missed our pass mark (0.2 eV and 25%, with differences under 50% off and 85% right in sign). Trends between faces are barely tested. No measured case had a halogen, a precursor or a large ligand, or was on Mo or a compound.", "In all 26 whole reactions that were checked against tabulated enthalpies (of metal halides, carbonyls and RuO₄), all four methods put the way from the gaseous precursor to the film too far uphill, by a mean 1.6 to 1.9 eV a molecule (47% to 57% of the mean size). Their spread doesn't show this error, and how it's shared among the steps is unknown.", "A random 75 early fragments were searched again, about three times as hard and from another seed. In rev-vdW-DF2 that found a state over 0.1 eV lower (3% of a mean formation energy) in 6 of them, by at most 0.8 eV. The larger ones among them had had about 50 to 65 starts on PET-MAD, where later ones have 112."], "first_starts_that_became_something_else_on_PET-MAD": {"WH(cyclo[CCHCHCHCH])(Cp)* + H*": 17, "WCp2* + H*": 3, "WH2(cyclo[CCHCHCHCH])2* + H*": 1, "W(cyclo[CCCHCHCH])(Cp)* + 3 H*": 1, "others": 4}, "formation_energy_eV": {"reaction": "W(solid) + 10 CH4(g) → WHCp2* + 14.5 H2(g)", "rev-vdW-DF2": 7.73, "r²SCAN+rVV10": 8.69, "optB88-vdW": 7.92, "RPBE": 11.08, "range": "3.35 eV, 38% of their mean size (0.96 eV without RPBE)", "signs": "agree"}, "in_rev-vdW-DF2": {"bonded": "W to 4 W; C to 2 W (×4); C to 1 W; H to 1 W", "bonds_to_the_slab_Å": {"W1–W(s)": [2.64, 2.65, 2.79, 3.22], "C12–W(s)": [2.31, 2.67], "C14–W(s)": [2.33, 2.64], "C16–W(s)": [2.3, 2.61], "C18–W(s)": [2.2], "C20–W(s)": [2.3, 2.65], "H22–W(s)": [1.9]}, "own_bonds_Å": {"W1–C2": 2.37, "W1–C4": 2.37, "C2–C4": 1.42, "W1–C6": 2.36, "C4–C6": 1.43, "W1–C8": 2.33, "C6–C8": 1.42, "W1–C10": 2.35, "C2–C10": 1.43, "C8–C10": 1.44, "C12–C14": 1.5, "C14–C16": 1.49, "W1–C18": 2.41, "C16–C18": 1.5, "C12–C20": 1.49, "C18–C20": 1.51, "W1–H22": 1.83}, "bader_charge_e": -1.3, "bader_charges_e": {"W1": 0.75, "C2": -0.11, "C4": -0.18, "C6": -0.14, "C8": -0.15, "C10": -0.15, "C12": -0.27, "C14": -0.28, "C16": -0.27, "C18": -0.39, "C20": -0.27}, "work_function_eV": {"clean": 5.04, "with_it": 4.05}, "d_band_centre_of_the_bonded_atoms_when_clean_eV": 0.01, "largest_move_of_a_slab_atom_Å": 0.15, "wavenumbers_cm-1": "48 64 82 90 98 106 139 178 196 279 292 295 310 332 423 446 493 533 572 576 689 691 772 777 785 787 792 809 814 832 855 866 888 890 906 918 938 971 975 985 1008 1032 1044 1094 1112 1176 1185 1228 1239 1248 1260 1336 1342 1396 1398 1417 2773 2952 3020 3026 3046 3056 3127 3135 3142 3151", "poses_and_their_eV_above_it_on_the_structures_mesh": [["W to 4 W; C to 2 W (×4); C to 1 W; H to 1 W", 0.0], ["W to 4 W; C to 1 W (×2); C to 2 W (×3); H to 1 W", 0.0], ["W to 4 W; C to 2 W; C to 1 W (×3); C to 3 W; H to 1 W", 0.1], ["W to 4 W; C to 1 W (×3); C to 3 W; C to 2 W; H to 1 W", 0.13]], "structure_Å": "W1 0.00 0.00 2.12; C2 0.82 -1.55 3.71; H3 0.50 -2.59 3.67; C4 1.95 -1.01 3.03; H5 2.70 -1.59 2.48; C6 2.01 0.39 3.30; H7 2.78 1.08 2.95; C8 0.91 0.72 4.15; H9 0.68 1.70 4.55; C10 0.17 -0.49 4.41; H11 -0.71 -0.59 5.04; C12 -4.31 2.08 2.08; H13 -5.19 2.04 2.72; C14 -3.46 3.32 2.08; H15 -3.72 4.15 2.74; C16 -2.03 2.86 2.07; H17 -1.27 3.47 2.57; C18 -1.97 1.37 2.29; H19 -1.57 1.07 3.30; C20 -3.39 0.91 2.06; H21 -3.69 -0.02 2.55; H22 -1.29 -1.27 1.88; W(s) -0.72 -1.53 0.09; W(s) -1.58 1.16 0.14; W(s) 2.02 -1.42 0.06; W(s) 1.18 1.19 0.06; W(s) -5.20 3.68 0.13; W(s) -4.37 1.10 -0.02; W(s) -2.50 3.76 0.00"}, "notes_on_the_results": {"doubts": ["It has a ring that lies on the slab, and holds its W by only one carbon, so it's well on the way to splitting."]}, "run_times": ["a search for a fragment's poses with the learned potential PET-MAD (122 atoms): 1,687 s on 16 vCPUs (Intel Xeon).", "relaxations with a learned potential, and not DFT (122 atoms): 43 s on one shared H100.", "rev-vdW-DF2 relaxation of a slab, 5 runs (100 to 122 atoms): 89 to 1,298 s each on 16 vCPUs (AMD EPYC, Intel Xeon).", "rev-vdW-DF2 single point on a slab, with a search for lower electronic states, 3 runs (100 to 122 atoms): 66 to 1,211 s each on 16 vCPUs (AMD EPYC, Intel Xeon).", "r²SCAN+rVV10 single point on a slab, with a search for lower electronic states, 2 runs (100 to 122 atoms): 385 to 480 s each on 16 vCPUs (AMD EPYC, Intel Xeon).", "optB88-vdW single point on a slab, with a search for lower electronic states, 2 runs (100 to 122 atoms): 130 to 158 s each on 16 vCPUs (AMD EPYC, Intel Xeon).", "RPBE single point on a slab, with a search for lower electronic states, 2 runs (100 to 122 atoms): 159 to 334 s each on 16 vCPUs (Intel Xeon).", "rev-vdW-DF2 force constants of an adsorbate by finite differences in the DFT code, 4 runs (122 atoms): 1,166 to 1,527 s each on 16 vCPUs (AMD EPYC)."]}